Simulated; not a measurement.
{"formula": "MgTa2O6", "space_group": "P4_2/mnm", "property": "point defect", "of": {"defect": "Cl on O's site", "site": ["O", "4f", 0.3106, 0.3106, 0]}, "method": {"name": "HSE06 supercell at one k-point, with the atoms held where r²SCAN left them after a search in PBEsol, and corrected for its size", "program": "VASP 6.6.1, with our DFT code for the band gap and the permittivities, and pydefect 0.10.1 for the correction", "known_error": "Twenty donors' levels were 0.13 eV from measured ones on average, but the eight deeper than 0.1 eV were 0.3 off and the worst 1.2."}, "notes": ["VASP then ran HSE06 on three of the defect's structures and on the perfect cell, with the atoms held. Those are the states that were stable in r²SCAN or might become so, and the hybrid hasn't tested any other charge. The valence-band top is the perfect cell's highest level, moved by r²SCAN's step from its k-point to the true top, and the gap of 4.4 eV is HSE06's by our DFT code. These values leave out spin–orbit coupling, which hardly changes the ground state's gap.", "Only the nearest neighbours are listed, so longer bonds may be left out.", "The remaining notes are on the crystal's structure and ground state.", "A real form can lie above another if it is made at high pressure or temperature. DFT can also misrank two forms, as r²SCAN puts rutile above anatase, and hcp Co above bcc.", "In a wide-gap oxide of Ti, V, Nb, Ta, Mo or W, the gap in r²SCAN is typically 0 to 15% below the measured edge of absorption, by our tests."], "caution": "Some of these results are doubtful; see the notes after them.", "values": {"host_band_gap_eV": 4.4, "stable_charges": [1, -1], "further_charges_may_be_stable": true, "transition_levels": [{"charges": "+1/-1", "above_valence_band_eV": 4.38, "below_conduction_band_eV": 0.02}]}, "structure": {"cell": {"a": 4.724, "c": 9.191}, "sites": [["Mg", "2a", 0, 0, 0], ["Ta", "4e", 0, 0, 0.3322], ["O", "4f", 0.3106, 0.3106, 0], ["O", "8j", 0.2977, 0.2977, 0.3244]], "relaxed_in": "r²SCAN", "starting_structure": "a measured one from the Crystallography Open Database"}, "ground_state": {"method": "r²SCAN", "program": "our DFT code", "energy_above_hull_meV_per_atom": 6, "magnetic_order": "none"}, "notes_on_the_results": {"notes": ["Charges from +1 to −1 were calculated, in a supercell of 90 atoms whose images lie 10.3 Å apart. There, at one mean-value k-point, away from Γ, VASP relaxed ten defect structures with PBEsol, and then, with r²SCAN, the best at each charge that the defect held. A relaxation stops, often at its first step in the second functional, once it is predicted to gain under 4 meV more in the first or 8 meV in the second, and that gain is counted. One that runs out of steps may have up to 50 meV left. The size correction (after Kumagai and Oba) uses a static permittivity of 31 to 32 by axis. Of two sites it is on the one that is lowest at a charge of +1, by 0.15 eV in PBEsol. Its other charges were started only there, and on another site its levels may differ.", "As the Fermi level rises through the gap, the defect's charge goes from +1 to −1. (+1/−1) lies 4.38 eV above the valence-band top and 0.02 eV below the conduction-band bottom. It takes more than one electron at once, but there the charge 0 lies 0.00 eV higher by a hydrogen-like estimate, so near that a negative U isn't shown.", "Counting from the valence-band top, the study from r²SCAN's energies, in the same gap, has (+1/0) at 4.22 eV. That study's energy at a charge of 0 isn't plain r²SCAN's, whose self-interaction tends to spread a carrier. The trapped electron's energy is taken from its orbital, as calculated in the same structure without that carrier. Not all of that study's levels are settled.", "At a charge of +1, it has 1 Mg at 2.24 Å, 2 Ta at 2.43 Å and 1 O at 2.71 Å, where O had 2 Ta at 2.00 Å, 1 Mg at 2.08 Å and 1 O at 2.53 Å. At a charge of −1, it has 1 Mg at 2.20 Å and 2 Ta at 2.29 Å, where O had 2 Ta at 2.00 Å and 1 Mg at 2.08 Å, and lies 0.3 Å off the site.", "At a charge of −1 the extra electrons spread widely from each of the search's usual starting structures that settled in PBEsol, whose conduction band lies too low. So four distorted starting structures were relaxed again at a k-point where that band lies 0.22 eV higher. The lowest structure that kept those electrons localised was relaxed in r²SCAN at the usual k-point, and kept them there too.", "No starting structure put a second electron into the first one's distortion, so a state with two may lie lower than any here, which would deepen its level or add one.", "A charge of 0 came out stable in r²SCAN, and here its energy is only an estimate, so the level that skips it may be false.", "The level (+1/−1) lies so near the conduction-band bottom that the charge −1 may not be stable. In such a compound of Ta, HSE06's gap may be too wide as well as too narrow, and the levels' depths err with it.", "The remaining notes are on the crystal's structure and ground state.", "The crystal lies 6 meV per atom above another structure of this formula, one built by analogy with a form of CdTa₂O₆, in space group Pbcn."]}, "run_times": {"this_property": ["Our DFT code, r²SCAN single point (18 atoms, 75 k-points): 5 s on 4 vCPUs (Intel Xeon 6975P-C).", "Our DFT code, HSE06 single point with band energies (18 atoms, 32 k-points, bands at 1 k-point): 23 s on 16 vCPUs (AMD EPYC).", "Our DFT code, r²SCAN single point with band energies (18 atoms, 108 k-points, bands at 4 k-points): 11 s on 4 vCPUs (AMD EPYC).", "Our DFT code, r²SCAN DFPT Γ-point phonons, permittivity and Born charges with their ground state (18 atoms, 75 k-points, further k-points of its own for the field's response): 22 s on 16 vCPUs (AMD EPYC).", "pydefect, finite-size charge corrections, 15 runs: 2 to 3 s each on 4 vCPUs, summing to 36 s.", "Its runs, timed or not, include those on the perfect crystal, and the semilocal search for the defect's structures."]}}